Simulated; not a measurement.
{"property": "capture of carriers at a defect's level", "host": "wurtzite AlN", "formula": "AlN", "space_group": "P6_3mc", "defect": "Re on a site of Al", "symbol": "Re_Al", "level": "(0/-1)", "method": "Every value is calculated by DFT, and not measured, in our plane-wave PAW DFT code. Each is under its method's name: the screened hybrid HSE06; DD-r²SCAN, which is r²SCAN with a share of 1/ε∞ = 0.236 of unscreened exact exchange; the middle-range hybrid HISS; or plain r²SCAN, whose gap is too narrow. The cell has 160 sites, on r²SCAN's lattice, with one mean-value k-point and smooth cutoffs centred on 480 eV (HSE06 and HISS) and 510 eV (DD-r²SCAN and r²SCAN). Each charge's start came from a search of many sites, shapes and spins in r²SCAN and HSE06. HSE06 relaxed those starts. To find two states that a downhill path joins, one charge's structure is then given the other charge and relaxed. Each method relaxed both states at those spins, and followed each along the line through the minima, with closed shells kept unpolarised. Lower electronic states were searched for at both minima's structures, and not at the other points. The points take a looser SCF tolerance than the default, which moved a test's energy by under 0.2 meV. Where the carrier leaves its orbital on the defect, the difference of the two curves is extended as a straight line. Levels have Kumagai and Oba's correction (Phys. Rev. B 89, 195205), and count from that method's own band edges. The ions beyond the cell are added, as a second vibration that a point charge displaces, to the relaxation energies, Huang–Rhys factors, light, barriers and cross-sections. Cross-sections follow Alkauskas, Yan and Van de Walle (Phys. Rev. B 90, 075202), on each method's anharmonic curves. All take HSE06's electron–phonon coupling with the bands within 26 meV of the edge, uncorrected for the cell's charge, and a point charge's Sommerfeld factor at HSE06's harmonic mean mass. That analysis is by our own code. There is no spin–orbit coupling, dispersion term, vibrational entropy or narrowing of the gap by vibrations.", "lab_check": {"result": "This kind missed most of the marks that were set before it was compared with measurements. Only its levels passed. The figures are HSE06's, mostly for Si, Ge and GaN, and no gate oxide or silicon nitride was checked.", "levels": "Passed in HSE06 and DD-r²SCAN, and missed in the other two. 55 of 57 were found, and missed by 0.13 eV on average (10% of the gap), and by up to 0.67. DD-r²SCAN's missed by 0.13, HISS's by 0.18 and r²SCAN's by 0.28. Differences within a host missed by 0.14 eV, which is 90% of their mean size, though those over 0.2 eV had the right sign in 93% of pairs. The only three in oxides (Ga₂O₃ and ZnO) were all about 0.4 eV too shallow (34 to 71% of their depth). HSE06's gaps of GaN and AlN are 8% too narrow, and the other hybrids' 5 to 16% too wide. Oxides' gaps may be further off.", "relaxation_energies": "Missed. 20 were too large by 0.17 eV on average (53% of the measured mean), as an offset and not a factor, and the other hybrids' were larger still. In GaN about 0.07 eV of that comes from how the measured ones are defined. Changes within a host were good to 28%, and those over 0.1 eV had the right sign in 96% of pairs. Ten phonon energies were 37% too low, largely as they leave out the ions beyond the cell.", "light": "Missed. All 16 energies were too low, by 0.45 eV on average (17%; DD-r²SCAN's missed by 12% and HISS's by 11%) and by up to 1.3 in ZnO, though changes over 0.2 eV within a host all had the right sign. Ten widths in GaN were within 11% on average, but their order was unreliable.", "cross_sections": "Missed badly. 30 of 44 got a value. The 16 that release under three times their relaxation energy were off by a median factor of 10, and by up to 10⁵. The other 14 were off by a median factor of about 6,000, and by up to 10¹⁰ or more, nearly all too low, as were all 7 at attractive centres.", "barriers": "Missed. The cross-sections' own had a value for only 11, which missed by 0.02 eV on average, or as much as their size. Of the 16 classical barriers on the curves, 8 were under 0.1 eV, and the rest were 0.12 to 2.3 eV. So a high barrier or a small cross-section here doesn't show that the real capture is slow."}, "known_error": "A random sample, of 69 levels of 25 defects, was repeated in HSE06 in a cell about twice as large, at one k-point. In gaps over 2 eV the levels moved by 0.3% of the gap on average, the relaxation energies by 1.5% of their mean and the barriers by 5% of theirs. In narrower gaps those were 1.3%, 7% and 27%, the last mostly in a few cases. Cross-sections typically moved under twofold, but at worst by over 10⁵ (in Ge). By the later, fuller set of those repeats, about one in nine distances between the minima, and one in seven Huang–Rhys factors, moved by 10% or more. Searching 26 crossings in all coordinates changed their barriers by about 20% of their mean, and lowered 5 by over 0.1 eV. In a small cell, VASP's HSE06 repeated 172 sums of the two relaxation energies to 0.3% of their mean in the wider gaps, and to 0.5% in the narrower. In one more it ended in another electronic state, and was 55% higher. A barrier that rests on an extended curve is rough. Searching 47 defects again, with three times the random moves, found a state that was over 0.1 eV lower at 5 of their 154 stable charges (3%), all in oxides.", "definitions": "Q is the mass-weighted distance along the straight line from the higher charge's minimum (x = 0) to the lower's (x = 1). A charge's relaxation energy is its energy at the other's structure above its own minimum. Its phonon energy is from the cell's curvature along Q about that minimum, and its Huang–Rhys factor counts the phonons in its relaxation. A barrier on the curves is the least classical energy at which the two states meet, with the carrier at its band's edge. Tunnelling or a crossing off the line can make a real activation energy far lower, and a repulsive centre's field adds to it. Marcus's is (released − λ)²/4λ, for the mean relaxation energy λ, where the two are within twofold. A capture is inverted if it releases more than the final charge's relaxation energy. Light's energies are vertical ones, between the level and that band's edge. They're given where they lie in the gap and both charges keep the carrier on the defect, and don't show that it glows. A width is at half height, for a Gaussian. It takes one vibration along the line for all those in the cell, and so is narrower than they would give wherever soft and stiff ones both take part. A cross-section is for direct capture by many phonons alone, into one final structure, and is the coefficient over √(3kT/m), with the density-of-states mass. It leaves out capture through excited or hydrogen-like states, other vibrations, Auger capture and light, so a real one can be far larger. The carrier is taken to be in its band, though many oxides trap holes by themselves. A host's atom between the sites, with an empty site beside it, has sometimes just swung aside by about 1 Å, with its bonds whole. A small v is a vacancy.", "notes_with_values_in_HSE06_unless_they_name_another_method": ["Some of these results are doubtful; see the notes after them."], "band_gap_eV": {"HSE06": 5.59, "DD-r²SCAN": 6.65, "HISS": 6.62, "r²SCAN": 4.91}, "level_above_valence_band_eV": {"HSE06": 3.97, "DD-r²SCAN": 4.43, "HISS": 4.42, "r²SCAN": 3.48}, "distance_between_the_minima_u½Å": {"HSE06": 3.37, "DD-r²SCAN": 3.5, "HISS": 3.28, "r²SCAN": 3.76}, "longest_move_of_an_atom_Å": {"HSE06": 0.26, "DD-r²SCAN": 0.26, "HISS": 0.26, "r²SCAN": 0.25}, "part_of_each_relaxation_energy_from_ions_beyond_the_cell_eV": 0.2, "states": [{"charge": 0, "net_spin_μB": 4, "structure_in_HSE06": "One Re lies on a 4-fold site of Al, with 4 N at 2.02 to 2.12 Å.", "relaxation_energy_eV": {"HSE06": 0.88, "DD-r²SCAN": 0.95, "HISS": 0.95, "r²SCAN": 0.91}, "phonon_energy_meV": {"HSE06": 22, "DD-r²SCAN": 23, "HISS": 24, "r²SCAN": 21}, "Huang_Rhys_factor": {"HSE06": 33.0, "DD-r²SCAN": 35.0, "HISS": 33.0, "r²SCAN": 36.0}}, {"charge": -1, "net_spin_μB": 5, "structure_in_HSE06": "One Re lies on a 4-fold site of Al, with 4 N at 2.09 to 2.14 Å.", "relaxation_energy_eV": {"HSE06": 0.92, "DD-r²SCAN": 0.98, "HISS": 1.0, "r²SCAN": 0.9}, "phonon_energy_meV": {"HSE06": 24, "DD-r²SCAN": 24, "HISS": 25, "r²SCAN": 22}, "Huang_Rhys_factor": {"HSE06": 32.0, "DD-r²SCAN": 34.0, "HISS": 33.0, "r²SCAN": 34.0}}], "electron_capture": {"reaction": "Re_Al(0) + e⁻ → Re_Al(-1)", "centre": "neutral", "energy_released_eV": {"HSE06": 1.62, "DD-r²SCAN": 2.22, "HISS": 2.2, "r²SCAN": 1.42}, "Marcus's_barrier_eV": {"HSE06": 0.15, "DD-r²SCAN": 0.41, "HISS": 0.39, "r²SCAN": 0.07}, "emitted_light_eV": {"HSE06": 0.71, "DD-r²SCAN": 1.25, "HISS": 1.2, "r²SCAN": 0.52}, "its_width_at_0_K_eV": {"HSE06": 0.46, "DD-r²SCAN": 0.47, "HISS": 0.48}, "absorbed_light_that_frees_the_carrier_eV": {"HSE06": 2.5, "DD-r²SCAN": 3.17, "HISS": 3.14, "r²SCAN": 2.33}, "direct_multiphonon_cross_section_at_300_K_cm²": {"HSE06": 6.7e-16, "DD-r²SCAN": 1.5e-18, "HISS": 4.9e-18, "r²SCAN": 2.6e-15}, "its_range_among_the_hybrids_in_decades": 2.6, "in_HSE06": {"coupling_eV_per_u½Å": 0.035, "coupling_taken_at": "Re_Al(-1)", "Sommerfeld_factor_at_300_K": 1.0, "coefficient_at_300_K_cm³_per_s": 1.4e-08, "cross_section_cm²": {"150 K": 4e-16, "450 K": 1.1e-15}, "its_activation_energy_near_300_K_eV": 0.03}}, "hole_capture": {"reaction": "Re_Al(-1) + h⁺ → Re_Al(0)", "centre": "attractive", "energy_released_eV": {"HSE06": 3.97, "DD-r²SCAN": 4.43, "HISS": 4.42, "r²SCAN": 3.48}, "barrier_rests_on_an_extended_curve_in": "HSE06, DD-r²SCAN, HISS and r²SCAN", "barrier_on_the_curves_eV": {"HSE06": "over 2.5", "DD-r²SCAN": "over 2.5", "HISS": "over 2.5"}, "Marcus's_barrier_eV": {"HSE06": "over 2.5", "DD-r²SCAN": "over 2.5", "HISS": "over 2.5", "r²SCAN": 1.84}, "emitted_light_eV": {"HSE06": 3.09, "DD-r²SCAN": 3.48, "HISS": 3.48, "r²SCAN": 2.57}, "its_width_at_0_K_eV": {"HSE06": 0.46, "DD-r²SCAN": 0.46, "HISS": 0.47, "r²SCAN": 0.45}, "absorbed_light_that_frees_the_carrier_eV": {"HSE06": 4.89, "DD-r²SCAN": 5.4, "HISS": 5.42, "r²SCAN": 4.38}, "doubts_on_the_cross_section": "In HSE06 the capture releases over three times its relaxation energy, where one vibration gives far too little, and other routes usually take over. An attractive centre often captures much faster through its hydrogen-like states.", "direct_multiphonon_cross_section_at_300_K_cm²": {"HSE06": "under 1e-24", "DD-r²SCAN": "under 1e-24", "HISS": "under 1e-24", "r²SCAN": "under 1e-24"}, "in_HSE06": {"coupling_eV_per_u½Å": 0.03, "coupling_taken_at": "Re_Al(0)", "Sommerfeld_factor_at_300_K": 16.0}}, "agreement_between_methods": {"the_level_lies": {"in the gap's upper half": "HSE06, DD-r²SCAN, HISS and r²SCAN"}, "the_lower_barrier_on_the_curves_is": {"the electron's": "HSE06, DD-r²SCAN, HISS and r²SCAN"}, "the_electron's_capture_is": {"inverted": "HSE06, DD-r²SCAN, HISS and r²SCAN"}, "the_hole's_capture_is": {"inverted": "HSE06, DD-r²SCAN, HISS and r²SCAN"}, "range_of_λ_among_the_hybrids_as_percent_of_its_mean": 8}, "atoms_in_HSE06": {"orbital_that_takes_the_carrier": "By Löwdin's projections at x = 0.5 and one k-point, which can make like atoms differ, it has 52% on Re1 (mostly d), 11% on N1 (mostly p), 6% on N2 (mostly p) and 6% on N3 (mostly p), and 2% on the half of the atoms that is furthest from the defect.", "bonds_and_near_distances_that_change_most_Å_from_0_to_-1": ["N2–Re1 2.048 → 2.144", "N3–Re1 2.051 → 2.145", "N5–Al3 1.957 → 1.888", "N1–Re1 2.024 → 2.086", "Al2–N1 1.900 → 1.850", "Al1–N1 1.897 → 1.850"], "columns": "atom | place at x = 0, in Å from the defect's middle | move to x = 1, in Å | moments at x = 0 and 1, in μB | Bader charges likewise", "nearest_atoms": ["Re1 | 0.00 0.00 0.00 | 0.06 0.04 0.20 | 2.70 3.35 | 1.40 1.01", "N1 | 0.06 0.04 2.02 | 0.01 0.00 0.26 | 0.13 0.15 | -2.16 -2.28", "N2 | 0.09 -1.96 -0.58 | -0.03 0.03 -0.06 | 0.16 0.17 | -2.23 -2.30", "N3 | -1.65 1.07 -0.58 | 0.00 -0.04 -0.06 | 0.16 0.17 | -2.23 -2.30", "N4 | 1.76 1.03 -0.58 | 0.01 0.00 -0.06 | 0.17 0.17 | -2.26 -2.30", "N5 | 0.06 0.04 -2.93 | 0.00 0.00 -0.13 | 0.00 0.02 | -2.46 -2.48", "Al1 | -1.51 0.96 2.56 | 0.00 0.00 0.04 | 0.04 0.06 | 2.48 2.48", "Al2 | 1.64 0.95 2.56 | 0.00 0.00 0.04 | 0.03 0.06 | 2.48 2.48", "Al3 | 0.06 0.04 -4.88 | 0.00 0.00 -0.06 | 0.00 0.00 | 2.48 2.48"]}, "curves_in_HSE06": {"columns": "x | Q in u½Å | the cell's energy in eV above its own minimum, of Re_Al(0) | of Re_Al(-1). Brackets mark a point that the curve leaves out, as one charge's electrons are changing their state there or before it, and a dash one that wasn't obtained.", "points": ["-1.99 | -6.68 | 2.625 | –", "-1.47 | -4.94 | 1.407 | (3.659)", "-0.96 | -3.22 | 0.598 | 2.492", "-0.46 | -1.54 | 0.137 | 1.459", "0.00 | 0.00 | 0.000 | 0.716", "0.25 | 0.84 | 0.042 | 0.410", "0.50 | 1.68 | 0.168 | 0.186", "0.75 | 2.52 | 0.381 | 0.047", "1.00 | 3.37 | 0.682 | 0.000", "1.43 | 4.82 | (1.373) | 0.145", "1.88 | 6.32 | – | 0.604", "2.33 | 7.85 | – | 1.400", "2.81 | 9.46 | – | 2.598"]}, "host_crystal": {"primitive_cell_Å": ["3.1071 0.0000 0.0000", "-1.5536 2.6908 0.0000", "0.0000 0.0000 4.9789"], "supercell_matrix": [[-4, 0, 0], [1, -2, 2], [2, 5, 0]], "nearest_image_Å": 12.4, "means_over_directions_in_r²SCAN": {"optical_permittivity": 4.24, "static_permittivity": 8.23, "mean_longitudinal_optical_phonon_meV": 113}, "masses_of_one_band_and_valley_in_HSE06": {"electron": {"density_of_states": 0.3, "harmonic_mean": 0.3}, "hole": {"density_of_states": 1.6, "harmonic_mean": 0.64}}}, "notes_on_the_results": {"notes_with_values_in_HSE06_unless_they_name_another_method": ["This Re_Al(0) lies 0.37 eV above the lowest that was found at that charge, which has a net spin of 0 μB against this one's 4. The level between the two charges' lowest states is at 4.34 eV from the valence band's edge.", "One carrier changes the net spin by only 1 μB, so no single capture joins the two charges' lowest states."]}, "run_times": ["HSE06 relaxation and search for lower electronic states in our DFT code, 4 runs (160 atoms): 21 to 61 s each on one H100.", "HSE06 in our DFT code: both charges' relaxations, the points of both curves, and the searches for lower electronic states (160 atoms): 150 s on one H100.", "HSE06 relaxation of the perfect supercell, and band edges in the primitive cell, in our DFT code (160 atoms): 16 s on one H200.", "HSE06 electron–phonon couplings with the band edges in our DFT code (160 atoms): 106 s on one H100.", "DD-r²SCAN in our DFT code: both charges' relaxations, the points of both curves, and the searches for lower electronic states (160 atoms): 192 s on one H100.", "DD-r²SCAN relaxation of the perfect supercell, and band edges in the primitive cell, in our DFT code (160 atoms): 17 s on one H200.", "HISS in our DFT code: both charges' relaxations, the points of both curves, and the searches for lower electronic states (160 atoms): 273 s on one H100.", "HISS relaxation of the perfect supercell, and band edges in the primitive cell, in our DFT code (160 atoms): 34 s on one H200.", "r²SCAN in our DFT code: both charges' relaxations, the points of both curves, and the searches for lower electronic states (160 atoms): 391 s on 32 vCPUs (AMD EPYC).", "r²SCAN relaxation of the perfect supercell, and band edges in the primitive cell, in our DFT code (160 atoms): 12 s on one H200."]}